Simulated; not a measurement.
{"formula": "Li2ZrBr6", "space_group": "P-31m", "property": "relaxed structure and formation energy", "method": {"name": "r²SCAN+rVV10", "program": "dft", "known_error": "On layered crystals in our tests, it missed measured formation enthalpies by 0.08 eV per atom and volumes by 1.9% on average. Its competing phases and elements may have used any of our builds. Put on one zero, their energies agreed within 0.13 meV per atom in nine of ten, but about one magnetic run in fifty ended in another state."}, "notes": ["A learned potential took the relaxation's first steps, and DFT finished it. No distortion of lower symmetry was looked for, except any that an order of spins or orbitals brings, so the crystal may be unstable against one.", "The hull is built from a list of measured and predicted phases of these elements, in the same method. Most of those were relaxed by a learned potential and then loosely by DFT, which in a few left the potential's cell as it was.", "In our tests the cohesive energies of 22 transition metals missed by 0.4 eV per atom on average, and a compound carries its elements' errors in proportion.", "The formation energy is relative to bcc Li, ω-Zr (lower in r²SCAN+rVV10 than its usual form) and solid Br₂.", "The gap of a halide in r²SCAN+rVV10 is typically 25 to 35% too narrow, by our tests."], "structure": {"cell": {"a": 6.65, "c": 6.247}, "sites": [["Li", "2c", "1/3", "2/3", 0], ["Zr", "1a", 0, 0, 0], ["Br", "6k", 0.3241, 0, 0.2428]], "relaxed_in": "r²SCAN+rVV10", "before_relaxation": {"source": "a calculated one, made by putting other elements into a structure from the Materials Project or the Crystallography Open Database and relaxing it with the learned potential PET-OMat", "space_group": "P-31m", "cell": {"a": 6.774, "c": 6.69}, "sites": [["Li", "2c", "1/3", "2/3", 0], ["Zr", "1a", 0, 0, 0], ["Br", "6k", 0.3208, 0, 0.2268]]}}, "values": {"formation_energy_eV_per_atom": -1.674, "energy_above_hull_meV_per_atom": 0, "cohesive_energy_eV_per_atom": 3.69, "band_gap_eV": 3.07, "gap_is_direct": false, "least_direct_gap_eV": 3.13, "density_g_per_cm3": 4.06, "volume_Å3_per_atom": 26.59, "magnetic_order": "none", "dimensions_of_bonding": 2, "is_polar": false, "nearest_neighbours_Å": {"Zr–Br": 2.64, "Li–Br": 2.71}, "neighbours": {"Li": "6 Br at 2.71 Å [LiBr₆ octahedron]", "Zr": "6 Br at 2.64 Å [ZrBr₆ octahedron]", "Br": "1 Zr at 2.64 Å and 2 Li at 2.71 Å"}, "shortest_distances_of_other_pairs_Å": {"Li–Li": 3.84, "Li–Zr": 3.84}, "lowest_mixture_of_other_formulas": [{"formula": "ZrBr4", "space_group": "P2/c", "share_of_atoms": 0.556, "formation_energy_eV_per_atom": -1.582, "structure_is_by_analogy": true}, {"formula": "LiBr", "space_group": "Fm-3m", "share_of_atoms": 0.444, "formation_energy_eV_per_atom": -1.736, "structure_is_from": "the Materials Project"}], "energy_above_that_mixture_meV_per_atom": -23}, "notes_on_the_results": {"notes": ["Through its 6 Br, Li shares edges with 3 Li and 3 Zr. Through its 6 Br, Zr shares edges with 6 Li.", "The strongest bonds, judged by their lengths, form layers, and the shortest contact between those is Br–Br at 3.87 Å.", "Another structure of this formula, one built by analogy with a form of Li₂UBr₆, in space group P-31c, lies 1 meV per atom below the crystal, which counts as a tie, and has nearly the same volume.", "No moments survive from a start with parallel spins.", "The band gap is indirect, from Γ to L. The least direct gap lies at Γ."]}, "run_times": {"relaxation_and_ground_state": ["r²SCAN+rVV10 single point (9 atoms, 4×4×4 k-mesh, spin-polarised): 17 s on 4 vCPUs (Intel Xeon Platinum 8259CL).", "r²SCAN+rVV10 relaxation, 2 runs (9 atoms): 10 s (4×4×4 k-mesh, 6 steps) and 13 s (192 k-points, 2 steps) on 4 vCPUs.", "r²SCAN+rVV10 single point with band energies, 3 runs (9 atoms, 4×4×4 k-mesh): from 6 s to 7 s (both of those: bands at 21 k-points) on 4 vCPUs (Intel Xeon 6975P-C), summing to 20 s.", "Together these used 4.0 vCPU-minutes."]}}